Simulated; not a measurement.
{"formula": "Ca4ZnIn3", "space_group": "P4/mmm", "property": "phonon-limited electrical resistivity", "method": {"name": "An attempt at harmonic phonons and their coupling to the electrons by linear response in r²SCAN, without spin–orbit coupling, and then at the Boltzmann equation, whose result our own script scales to the converged plasma energy", "program": "dft", "known_error": "In our tests, several metals that have been made had an imaginary phonon in PBEsol, and of the 48 that didn't, three had one in r²SCAN."}, "notes": ["The DFT code relaxed the crystal again in r²SCAN, where its volume is the same. Linear response gave its harmonic phonons and their coupling to the electrons, on a mesh that stands for a supercell 11 Å wide. The electrons' smearing of 0.4 eV, with which the phonons were calculated, can hide a weak charge-density wave. For the sums over the Fermi surface, the phonons and their coupling were interpolated onto a much denser mesh."], "caution": "Some of these results are doubtful; see the notes after them.", "values": {"resistivity_300K_microohm_cm": null}, "structure": {"cell": {"a": 3.74, "c": 15.622}, "sites": [["Ca", "2g", 0, 0, 0.115], ["Ca", "2g", 0, 0, 0.373], ["Zn", "1c", 0.5, 0.5, 0], ["In", "1d", 0.5, 0.5, 0.5], ["In", "2h", 0.5, 0.5, 0.2438]], "relaxed_in": "r²SCAN", "starting_structure": "a calculated one from the Alexandria database"}, "ground_state": {"method": "r²SCAN", "program": "dft", "energy_above_hull_meV_per_atom": 21, "magnetic_order": "none"}, "notes_on_the_results": {"notes": ["No value is given. In r²SCAN it has an imaginary harmonic phonon, of 5.1i meV at q = (0.5, 0, 0) in the reciprocal axes of the cell that is given. The crystal may distort, or be held by its atoms' own motion, or the functional may be wrong. In that phonon, In has 68% of the atoms' mean square displacement and Ca 30%. That displacement is 70% in the plane of a and b and 30% along c. Of the mean square motion between In and its nearest neighbours (Ca), 4% is along the bonds and the rest across them. There were 2 runs, in which the phonons' mesh, the k-points and the Fermi surface's mesh stood for supercells of the following widths. At 11, 34 and 90 Å, some phonons came out imaginary between the calculated wavevectors, and λ was 0.43. At 15, 30 and 120 Å, a calculated phonon was imaginary, at 5.1i meV. The last run that gave numbers is the one at 11, 34 and 90 Å.", "The run's numbers follow all the same. They may be far off.", "By the Boltzmann equation, phonons give a perfect crystal 18.0 μΩ cm at 300 K, as the inverse of its mean conductivity. It is 15.6 in the plane of a and b, and 26.0 along c.", "Carriers, in r²SCAN: a plasma energy of 5.64 eV, 0.47 states per eV per atom at the Fermi level, and a root mean square speed of 0.84 × 10⁶ m/s. The plasma energy is a root mean square over directions. It is 6.02 in the plane of a and b, and 4.80 along c.", "Scattering: λ = 0.43, and λ_tr = 0.50 with each collision counted by how much it turns the current. Half of λ_tr comes from phonons under 7.5 meV. The lifetime, by Drude's formula, is 8.53 fs.", "In μΩ cm, the resistivity is 1207 λ_tr over the square of the plasma energy in eV, times 0.99 for how fully 300 K excites the phonons, and times 0.96 for the rest: the current favours the states that scatter least, and the bands change within kT of the Fermi level. With only the temperature and the phonons' excitation changed, as in Ziman's formula, it rises by 0.343% per K at 300 K, and falls to 3.90 μΩ cm at 77 K, where that formula errs high. Half of the resistivity at 77 K comes from phonons under 7.1 meV.", "The mean free path, weighted by the current, is 8.24 nm. A square wire 8 nm wide along a, the best of three directions at right angles, would have 19.8 μΩ cm, if its walls scatter every electron diffusely. Wires in other directions may differ: in our two tests on cubic metals, they gave up to 7% more in NiAl, and about twice as much in ReO₃.", "By Drude's formula, the resistivity is scaled from the plasma energy on the Fermi surface's mesh to the converged one. The mean free path isn't scaled, and its change with the mesh isn't given. With an eighth of the points on the mesh for the Fermi surface, the resistivity comes out 3% lower, and changes by up to 4% along single directions, and the wire's differs by 3%. The full mesh's density of states is within 3% of the converged one. These numbers are from the run at 11, 34 and 90 Å. The phonons were calculated directly at none of the wavevectors that would double the primitive cell, so an instability there could be missed. The usual correction of the interpolated phonons, from a finer mesh of k-points, couldn't be had, so they are interpolated plainly, which can put λ a fifth or more off."]}, "run_times": {"this_property": ["r²SCAN single point, 2 runs (8 atoms): 5 s (36 k-points) and 18 s (392 k-points) on 4 vCPUs (Intel Xeon).", "r²SCAN relaxation (8 atoms, 196 k-points, 2 steps): 18 s on 4 vCPUs (Intel Xeon).", "r²SCAN DFPT electron–phonon coupling with its ground state, Boltzmann resistivity and Eliashberg equations (8 atoms, 243 k-points, 9-point q-mesh, 4,608-point fine k- and q-mesh): 26 min on 60 vCPUs (Intel Xeon).", "r²SCAN DFPT electron–phonon coupling with its ground state, Boltzmann resistivity and Eliashberg equations, stopped early after an imaginary phonon (8 atoms, 128 k-points, 16-point q-mesh): 2.3 min on 60 vCPUs (Intel Xeon).", "Together these used 29 vCPU-hours."]}}